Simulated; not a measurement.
{"material": "amorphous SiO₂/largely crystalline HfO₂ with an oxide layer of 75% Sn and 25% La", "family": "dipole layers between amorphous silica and largely crystalline hafnia", "design": {"dopant": "Sn", "codopant": "La", "share": 25}, "added_cations_1e14_per_cm2": {"La": 1.81, "Sn": 5.44}, "method": "Learned potentials made this structure. NEP89 quenched the two films, and PET-MAD relaxed them, and then, with every mass set to 25 u, melted the middle of the stack at 5000 K, held it at 3200 K for 4.5 ps, cooled it to 1400 K in 9 ps and then to 100 K, and relaxed it. r²SCAN at 500 eV (PAW, Γ point, dipole correction) then relaxed it for up to 12 steps, towards 0.12 eV/Å. Atoms tagged 0 stayed where the potentials put them, and those tagged 2 moved as one body. The undoped stacks' and crystalline oxides' values were calculated beforehand in the DFT code, with the same PAW files. A threshold shift is the vacuum step of a blank, which is the same stack with a layer of HfO₂, less this stack's.", "check_against_measurements": "This method missed its check: for six elements, differences between mean shifts were 0.32 V off, where 0.25 was allowed and predicting no change gives 0.44. That supports a large change's direction, and not its size. The other quantities are unchecked. No measured shift was compared for Sn.", "limits": "There is no silicon channel, gate metal or fixed charge, and the layer was put at the interface by hand. The potentials have no explicit long-range electrostatics. PET-MAD's energies favour large dipoles more than r²SCAN's do, so it probably exaggerates differences between layers. The slab's free faces can set its gap. The melt's height is fixed by an assumed volume for each oxide, which the added thickness mostly repeats.", "note": "This is one small glass. Its step scatters from glass to glass by 0.6 to 1.2 V, depending on the layer, so only the mean of many is a prediction. A state's shares are as the DFT code divides it among the atoms, and another division would give other shares.", "zero_of_the_shifts": "The blank only adds HfO₂ to HfO₂, which should shift nothing, yet its vacuum step lies 0.26 ± 0.05 V from that of the stack with no layer, for an unknown cause. So the zero of these shifts is unsure by about that much, and those from the blank were mostly more negative than the measured ones. This layer's mean shift is negative from the blank and positive from the stack with no layer, so the calculation doesn't show which way it moves a threshold.", "threshold_shift_of_all_cells_V": {"mean": -0.218, "standard_error": 0.074, "cells": 124, "mean_from_the_stack_with_no_layer": 0.048}, "r2SCAN": {"vacuum_step_hafnia_less_silica_eV": -0.734, "slab_gap_eV": 2.802, "highest_filled_state_shares": {"O": 0.95, "Si": 0.0, "Hf": 0.05, "Sn": 0.0, "La": 0.0}, "lowest_empty_state_shares": {"O": 0.59, "Si": 0.02, "Hf": 0.03, "Sn": 0.34, "La": 0.01}, "threshold_shift_V": -0.727, "largest_force_left_eV_per_angstrom": 0.103, "dopants": {"La": {"effective_coordination_number": 4.9, "oxygen_bond_angstrom": 2.399, "share_of_its_oxygens_on_Si": 0.5, "share_of_its_oxygens_on_Hf": 0.5}, "Sn": {"effective_coordination_number": 4.96, "oxygen_bond_angstrom": 2.027, "share_of_its_oxygens_on_Si": 0.22, "share_of_its_oxygens_on_Hf": 0.7}}, "Si_O_Si_bridges": 42, "oxygens_on_one_Si": 11, "O_O_bonds": 0}, "structure_from_the_learned_potentials": {"cell_angstrom": [10.5, 10.5, 29.0], "elements": "O Si O O O O O O O O O O O Si Si Si O O Si Si O O O O Si Si O Si Si O Si O Si O O O O Si O Si Si O O O Si O O O O O Si O O O O O O O Si O Si O Si O O Si Si Si Si O O O Hf O O Hf Hf O O O O O O O O O O O O Hf O O O Hf O Hf O O O O O O Hf O Hf O O Hf Hf Hf O O Hf O O O Hf Hf O O O O Hf O Hf Hf O Hf O Hf O Hf O O Hf Hf O O O Hf O O O Hf Sn O O O O Sn Sn La Sn O Sn O O Sn O O O O O La O O O", "tags": "01100111000100001100110111110001100100111000001010010110000111100011001111121122222111212221111211212221112211212222112211212122112221122211121211111111111111111111111", "positions_angstrom": [[9.02, 7.674, 5.915], [10.03, 8.002, 11.485], [4.602, 8.826, 12.415], [6.569, 7.898, 8.525], [5.704, 0.952, 7.567], [6.008, 7.64, 14.215], [9.588, 7.342, 12.863], [2.409, 1.634, 9.726], [7.184, 9.766, 5.977], [5.627, 4.313, 5.349], [6.888, 3.154, 7.234], [0.16, 5.02, 12.467], [9.786, 10.264, 5.875], [10.114, 6.482, 6.253], [3.222, 9.884, 6.195], [6.782, 3.162, 5.606], [0.459, 9.22, 11.948], [0.749, 6.886, 10.535], [4.653, 4.762, 6.615], [9.652, 3.538, 5.89], [5.674, 6.017, 10.213], [3.309, 7.51, 10.53], [3.261, 10.345, 7.747], [5.582, 2.603, 9.629], [5.837, 5.505, 11.746], [2.017, 7.789, 9.621], [1.786, 9.388, 9.532], [3.693, 7.53, 12.096], [9.175, 4.836, 8.512], [6.327, 1.685, 5.115], [5.993, 0.391, 6.043], [7.262, 10.101, 10.075], [5.824, 9.071, 13.464], [0.166, 2.249, 5.748], [3.303, 5.57, 6.19], [4.461, 6.119, 12.462], [5.41, 5.811, 7.581], [2.508, 6.942, 6.607], [7.116, 9.538, 12.627], [5.292, 2.534, 11.227], [7.824, 8.807, 9.27], [2.224, 7.022, 8.2], [3.272, 8.268, 6.115], [9.987, 6.098, 7.845], [8.67, 9.215, 6.406], [1.891, 0.118, 5.574], [8.854, 8.081, 10.345], [4.352, 3.371, 7.451], [0.459, 3.17, 14.503], [10.084, 5.055, 5.443], [0.534, 0.724, 6.277], [9.884, 4.566, 9.939], [1.067, 7.062, 5.896], [3.962, 5.033, 17.794], [5.821, 3.898, 11.87], [8.748, 9.251, 8.027], [8.274, 3.358, 5.034], [9.363, 3.619, 7.473], [5.638, 2.512, 8.04], [3.726, 2.473, 11.659], [7.416, 0.255, 11.573], [7.196, 5.958, 12.419], [0.547, 5.084, 10.931], [4.597, 10.316, 5.475], [0.81, 0.624, 7.907], [6.348, 6.304, 8.781], [2.203, 2.552, 11.077], [5.257, 6.666, 15.278], [2.168, 0.381, 8.797], [7.698, 5.417, 8.776], [8.84, 0.928, 11.87], [1.874, 4.146, 10.681], [3.977, 0.104, 16.066], [0.668, 7.68, 15.294], [3.429, 6.246, 19.766], [2.021, 0.787, 23.534], [1.969, 9.258, 19.599], [0.498, 5.82, 19.038], [3.77, 7.186, 23.965], [3.77, 9.993, 23.906], [7.268, 9.995, 23.914], [7.272, 1.936, 23.964], [3.77, 4.744, 23.911], [0.204, 8.673, 20.313], [7.309, 9.271, 18.142], [8.641, 6.78, 19.221], [9.01, 4.79, 21.958], [2.027, 7.916, 18.005], [9.019, 7.512, 22.15], [9.019, 0.79, 23.536], [5.519, 10.038, 21.952], [7.225, 8.85, 20.44], [0.813, 5.227, 16.296], [3.942, 7.114, 17.92], [0.108, 1.601, 16.994], [2.02, 6.038, 23.538], [6.05, 3.692, 17.983], [1.066, 1.952, 12.02], [9.009, 10.039, 21.952], [9.024, 0.936, 19.351], [7.268, 4.746, 23.919], [5.519, 4.79, 21.957], [5.521, 0.789, 23.537], [1.656, 3.372, 18.207], [5.323, 4.816, 19.696], [9.953, 9.13, 17.718], [3.77, 1.934, 23.964], [0.271, 3.375, 22.438], [7.427, 2.326, 18.648], [2.139, 4.722, 19.704], [2.018, 4.786, 21.955], [9.14, 3.514, 18.502], [3.772, 8.624, 22.435], [2.021, 2.259, 22.146], [5.52, 7.511, 22.152], [2.018, 10.035, 21.951], [1.155, 9.018, 13.931], [9.254, 4.976, 19.835], [0.268, 9.994, 23.903], [0.271, 7.186, 23.964], [2.851, 1.526, 16.619], [5.808, 6.721, 19.048], [0.271, 8.623, 22.434], [7.886, 1.475, 16.881], [7.27, 3.38, 22.441], [8.945, 9.461, 19.627], [7.272, 7.188, 23.966], [3.771, 3.375, 22.438], [0.351, 3.586, 20.395], [5.632, 9.72, 19.528], [0.272, 1.935, 23.963], [9.019, 6.04, 23.541], [5.522, 2.262, 22.152], [4.406, 9.447, 17.731], [0.212, 6.911, 17.166], [5.521, 6.039, 23.542], [9.02, 2.263, 22.15], [0.269, 4.744, 23.909], [0.052, 0.192, 14.524], [0.265, 2.059, 18.976], [3.804, 3.617, 20.285], [2.02, 7.509, 22.148], [6.064, 1.075, 19.396], [7.27, 8.628, 22.438], [4.782, 3.804, 16.377], [2.366, 7.542, 13.008], [5.317, 1.935, 15.762], [1.523, 0.581, 19.272], [7.226, 3.907, 20.222], [10.024, 1.766, 13.312], [9.479, 0.064, 16.393], [8.66, 5.628, 13.979], [1.49, 2.96, 16.216], [5.482, 10.268, 14.533], [7.384, 7.311, 17.786], [3.836, 8.935, 20.249], [2.74, 9.751, 14.838], [7.031, 1.184, 15.038], [8.05, 9.977, 15.193], [8.244, 2.474, 14.108], [8.747, 6.655, 16.465], [5.743, 7.305, 16.691], [6.152, 1.288, 11.798], [1.9, 5.544, 14.275], [3.106, 3.848, 15.3], [5.815, 5.131, 15.184], [3.676, 6.763, 15.625]]}, "structure_after_r2SCAN": {"cell_angstrom": [10.5, 10.5, 29.0], "elements": "O Si O O O O O O O O O O O Si Si Si O O Si Si O O O O Si Si O Si Si O Si O Si O O O O Si O Si Si O O O Si O O O O O Si O O O O O O O Si O Si O Si O O Si Si Si Si O O O Hf O O Hf Hf O O O O O O O O O O O O Hf O O O Hf O Hf O O O O O O Hf O Hf O O Hf Hf Hf O O Hf O O O Hf Hf O O O O Hf O Hf Hf O Hf O Hf O Hf O O Hf Hf O O O Hf O O O Hf Sn O O O O Sn Sn La Sn O Sn O O Sn O O O O O La O O O", "tags": "01100111000100001100110111110001100100111000001010010110000111100011001111121122222111212221111211212221112211212222112211212122112221122211121211111111111111111111111", "positions_angstrom": [[9.02, 7.674, 5.915], [9.991, 8.025, 11.461], [4.711, 8.897, 12.212], [6.569, 7.898, 8.525], [5.704, 0.952, 7.567], [6.085, 7.742, 14.038], [9.674, 7.323, 12.845], [2.476, 1.683, 9.629], [7.184, 9.766, 5.977], [5.627, 4.313, 5.349], [6.888, 3.154, 7.234], [0.241, 5.041, 12.382], [9.786, 10.264, 5.875], [10.114, 6.482, 6.253], [3.222, 9.884, 6.195], [6.782, 3.162, 5.606], [0.386, 9.284, 11.845], [0.762, 6.908, 10.479], [4.653, 4.762, 6.615], [9.652, 3.538, 5.89], [5.667, 6.003, 10.201], [3.362, 7.506, 10.436], [3.261, 10.345, 7.747], [5.621, 2.64, 9.625], [5.865, 5.529, 11.738], [2.028, 7.803, 9.603], [1.807, 9.406, 9.544], [3.769, 7.608, 11.987], [9.175, 4.836, 8.512], [6.327, 1.685, 5.115], [5.993, 0.391, 6.043], [7.258, 10.171, 9.967], [5.912, 9.158, 13.285], [0.166, 2.249, 5.748], [3.303, 5.57, 6.19], [4.503, 6.204, 12.445], [5.41, 5.811, 7.581], [2.508, 6.942, 6.607], [7.227, 9.579, 12.465], [5.304, 2.569, 11.214], [7.805, 8.82, 9.251], [2.224, 7.022, 8.2], [3.272, 8.268, 6.115], [9.987, 6.098, 7.845], [8.67, 9.215, 6.406], [1.891, 0.118, 5.574], [8.798, 8.076, 10.342], [4.352, 3.371, 7.451], [0.484, 3.258, 14.312], [10.084, 5.055, 5.443], [0.534, 0.724, 6.277], [9.905, 4.562, 9.92], [1.067, 7.062, 5.896], [4.017, 5.124, 17.586], [5.781, 3.928, 11.902], [8.748, 9.251, 8.027], [8.274, 3.358, 5.034], [9.363, 3.619, 7.473], [5.638, 2.512, 8.04], [3.734, 2.479, 11.609], [7.462, 0.331, 11.449], [7.254, 5.942, 12.357], [0.601, 5.12, 10.85], [4.597, 10.316, 5.475], [0.81, 0.624, 7.907], [6.348, 6.304, 8.781], [2.244, 2.611, 10.963], [5.325, 6.771, 15.084], [2.168, 0.381, 8.797], [7.698, 5.417, 8.776], [8.868, 1.046, 11.702], [1.939, 4.205, 10.56], [4.044, 0.21, 15.828], [0.793, 7.814, 15.196], [3.616, 6.282, 19.589], [2.142, 0.831, 23.249], [2.085, 9.373, 19.385], [0.655, 5.887, 18.832], [3.891, 7.23, 23.68], [3.891, 10.037, 23.621], [7.39, 10.039, 23.629], [7.392, 1.98, 23.679], [3.891, 4.788, 23.626], [0.313, 8.752, 20.037], [7.418, 9.387, 17.86], [8.892, 6.888, 18.813], [9.131, 4.834, 21.673], [2.118, 7.985, 17.832], [9.14, 7.556, 21.865], [9.14, 0.834, 23.251], [5.64, 10.082, 21.667], [7.347, 8.884, 20.147], [0.781, 5.328, 16.093], [4.032, 7.223, 17.744], [0.155, 1.69, 16.753], [2.141, 6.082, 23.253], [6.123, 3.778, 17.726], [1.074, 2.007, 11.847], [9.13, 10.083, 21.667], [9.103, 1.031, 19.077], [7.389, 4.79, 23.634], [5.64, 4.834, 21.672], [5.642, 0.833, 23.252], [1.745, 3.449, 17.946], [5.414, 4.899, 19.454], [10.032, 9.241, 17.46], [3.891, 1.978, 23.679], [0.392, 3.419, 22.153], [7.518, 2.437, 18.414], [2.282, 4.777, 19.442], [2.139, 4.83, 21.67], [9.242, 3.622, 18.224], [3.893, 8.668, 22.15], [2.142, 2.304, 21.861], [5.641, 7.555, 21.867], [2.138, 10.079, 21.666], [1.191, 9.114, 13.793], [9.388, 5.053, 19.565], [0.389, 10.038, 23.618], [0.392, 7.23, 23.679], [2.888, 1.607, 16.361], [5.958, 6.79, 18.802], [0.392, 8.667, 22.149], [7.933, 1.597, 16.623], [7.391, 3.424, 22.156], [9.06, 9.551, 19.366], [7.393, 7.232, 23.681], [3.892, 3.419, 22.153], [0.454, 3.658, 20.117], [5.748, 9.815, 19.273], [0.393, 1.979, 23.678], [9.14, 6.084, 23.256], [5.644, 2.306, 21.867], [4.485, 9.57, 17.498], [0.243, 7.011, 17.025], [5.642, 6.083, 23.257], [9.141, 2.307, 21.865], [0.39, 4.788, 23.624], [0.111, 0.307, 14.344], [0.344, 2.136, 18.716], [3.928, 3.651, 20.007], [2.141, 7.553, 21.863], [6.176, 1.167, 19.152], [7.391, 8.673, 22.153], [4.831, 3.914, 16.151], [2.423, 7.69, 12.858], [5.351, 2.067, 15.493], [1.612, 0.68, 19.029], [7.353, 3.982, 19.954], [10.057, 1.864, 13.139], [9.498, 0.17, 16.17], [8.714, 5.536, 13.954], [1.544, 3.043, 15.978], [5.547, 10.374, 14.318], [7.472, 7.424, 17.52], [3.967, 8.961, 19.962], [2.811, 9.867, 14.604], [7.067, 1.332, 14.795], [8.107, 10.145, 14.904], [8.293, 2.646, 13.907], [8.788, 6.751, 16.166], [5.797, 7.433, 16.487], [6.192, 1.336, 11.783], [1.932, 5.707, 14.139], [3.156, 3.967, 15.091], [5.904, 5.239, 15.008], [3.748, 6.856, 15.436]]}, "run_times": ["melt and quench of 2 cells with the learned potential PET-MAD, 64 runs (167 atoms): 2,199 to 6,487 s each on 4 vCPUs (AMD EPYC, Intel Xeon).", "r²SCAN relaxation, 127 runs (167 atoms): 126 to 1,233 s each on 16 vCPUs (AMD EPYC, Intel Xeon).", "HSE06 single point, 4 runs (167 atoms): 661 to 1,401 s each on 16 vCPUs (AMD EPYC, Intel Xeon)."]}